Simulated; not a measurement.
{"formula": "Ni2Pd3", "space_group": "C2/c", "property": "plasma frequency and Fermi velocity", "method": {"name": "r²SCAN", "program": "The DFT code and BoltzTraP2 26.3.1", "known_error": "In our tests on 28 metals, its plasma frequencies missed the measured ones by 13% in the median and were mostly too high, most of all in the magnets Fe and FeSn, at 1.7 and 2.6 times the measured."}, "notes": ["BoltzTraP2 interpolated the bands from 11352 irreducible k-points. The sums over the Fermi surface are at 300 K, without spin–orbit coupling. The plasma frequency is Drude's, unscreened. All electrons are taken to have one mean free path λ, which isn't calculated. Correlations that make electrons heavier are left out.", "These are the figures of the magnetic order that is given, and can change much with that order.", "The remaining notes are on the crystal's structure and ground state.", "r²SCAN can give a metal moments that are too large, or that the real one lacks, and can choose the wrong order."], "structure": {"cell": {"a": 4.634, "b": 13.244, "c": 4.672, "beta": 110.18}, "sites": [["Ni", "4e", 0, 0.0521, 0.25], ["Ni", "4e", 0, 0.6493, 0.25], ["Pd", "4e", 0, 0.2456, 0.25], ["Pd", "4e", 0, 0.454, 0.25], ["Pd", "4e", 0, 0.8562, 0.25]], "relaxed_in": "r²SCAN", "starting_structure": "a calculated one from the Alexandria database"}, "values": {"plasma_frequency_eV": 4.83, "rms_fermi_velocity_1e5_m_per_s": 3.71, "resistivity_times_mean_free_path_1e-16_ohm_m2": 10.8, "lowest_plasma_frequency_eV": 4.6, "highest_plasma_frequency_eV": 5.17, "resistivity_times_mean_free_path_along_best_axis_1e-16_ohm_m2": 10.2, "resistivity_times_mean_free_path_along_worst_axis_1e-16_ohm_m2": 11.4, "spin_polarisation_of_current_percent": 47}, "ground_state": {"method": "r²SCAN", "program": "dft", "energy_above_hull_meV_per_atom": 47, "magnetic_order": "ferromagnetic"}, "notes_on_the_results": {"notes": ["The plasma frequency is 5.17 eV at 8° from c, 4.69 along b and 4.60 at 8° from the normal to the bc plane, with a root mean square of 4.83.", "The resistivity times λ is 10.2 × 10⁻¹⁶ Ω m² at 8° from c, 11.0 at 8° from the normal to the bc plane and 11.4 along b, with a harmonic mean of 10.8.", "The mean plasma frequency is 4.14 eV for the majority spin and 2.48 eV for the minority spin, which add in squares. In these sums the two spins have 0.12 and 0.75 states per eV and atom, with root-mean-square velocities of 8.65 and 2.05 × 10⁵ m/s. With one relaxation time, the current's spin polarisation is 47%, in favour of the majority spin."]}, "run_times": {"this_property": ["r²SCAN single point with band energies, 51 runs (10 atoms, 756 k-points, spin-polarised): from 45 s to 78 s (both of those: bands at 320 k-points) on 16 vCPUs (AMD EPYC), summing to 50 min.", "BoltzTraP2, band interpolation and Boltzmann transport, 3 runs (10 atoms): from 30 s (20 bands, 180 irreducible k-points) to 36 s (21 bands, 1,239 irreducible k-points) on 4 vCPUs (Intel Xeon), summing to 1.7 min.", "BoltzTraP2, band interpolation and Boltzmann transport, 2 runs (10 atoms, 21 bands): 67 s (3,441 irreducible k-points) and 6.4 min (11,352 irreducible k-points) on 32 vCPUs (Intel Xeon).", "Together these used 17 vCPU-hours."]}}